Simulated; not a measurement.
{"formula": "K2InNpBr8", "space_group": "P2/m", "property": "band gap", "method": {"name": "HSE06, without phonons or spin–orbit coupling", "program": "dft", "known_error": "We have no test on such magnets, and in our tests on four magnetic dioxides of actinides HSE06 missed the measured gap by 0.3 eV on average."}, "notes": ["Spin–orbit coupling, which is left out, splits a partly filled f shell, and may change this gap markedly.", "The remaining notes are on the crystal's structure and ground state.", "A partly filled 5f shell has several states in r²SCAN, and a calculation can end in one that is up to 0.1 eV per atom above the lowest, with another gap and another ranking of the magnetic orders.", "The ground state's moments on neptunium are the spins alone, without the orbital moments that spin–orbit coupling brings. The real moments on neptunium, and their order, may be quite different, or they may vanish.", "r²SCAN puts the filled 5f levels of neptunium too high and the empty ones too low, so the real gap may be much wider than r²SCAN's, as it was by 1.5 to 2 eV in our tests of three dioxides.", "r²SCAN+rVV10 can choose the wrong magnetic order, or give one to a crystal that really has none."], "caution": "Some of these results are doubtful; see the notes after them.", "values": {"band_gap_eV": 2.22, "gap_type": "direct", "valence_top_at": "Γ", "conduction_bottom_at": "Γ", "least_direct_gap_eV": 2.22, "band_gap_with_spin_orbit_eV": null}, "structure": {"cell": {"a": 6.947, "b": 8.605, "c": 7.136, "beta": 92.57}, "sites": [["K", "2i", 0, 0.2403, 0], ["In", "1g", 0.5, 0, 0.5], ["Np", "1h", 0.5, 0.5, 0.5], ["Br", "2m", 0.307, 0, 0.182], ["Br", "2n", 0.2793, 0.5, 0.1565], ["Br", "4o", 0.2671, 0.2361, 0.6271]], "relaxed_in": "r²SCAN+rVV10", "starting_structure": "a calculated one from the Alexandria database"}, "ground_state": {"method": "r²SCAN+rVV10", "program": "dft", "energy_above_hull_meV_per_atom": 93, "band_gap_eV": 1.03, "band_gap_with_spin_orbit_eV": 0.75, "magnetic_order": "ferromagnetic", "kind_of_order_is_decided_in_this_method": false}, "notes_on_the_results": {"notes": ["Both edges belong to the majority spin.", "HSE06's state is the lower of two that were found with the d or f orbitals filled differently, by 7 meV per atom.", "HSE06 with spin–orbit coupling isn't set up here for magnets. The change that the coupling makes in r²SCAN+rVV10 would leave a gap of 1.94 eV, but what it does to this partly filled shell there needn't hold in HSE06.", "The remaining notes are on the crystal's structure and ground state.", "The magnetic order is undecided, since the lowest states are too close to rank with confidence.", "The gap depends on the order: in r²SCAN+rVV10 and on the same k-points, another state, with opposed spins and no net moment, has a gap that is 0.07 eV wider.", "A run with spin–orbit coupling can settle in several states, so it was started both afresh and from the saved density of a run without the coupling. The start from the density gives the values with the coupling, since it ended 47 meV per Np atom below the fresh start, which had a gap of 0.79 eV. These starts can't rule out a still lower state. Each run that read the density was on the DFT code, and its time includes a repeat of the run that saved it."]}, "run_times": {"this_property": ["HSE06 single point with band energies (12 atoms, 3×3×3 k-mesh, bands at 9 k-points, spin-polarised): 6.8 min on 16 vCPUs (Intel Xeon).", "HSE06 single point with band energies (12 atoms, 3×3×3 k-mesh, bands at 9 k-points, spin-polarised): 5.2 min on 32 vCPUs (Intel Xeon).", "PBEsol+U single point, 3 runs (12 atoms, 8 k-points, spin-polarised): 13 to 89 s each on 4 vCPUs (Intel Xeon), summing to 2.6 min.", "PBEsol+U search for the lowest filling of the orbitals (12 atoms, 8 k-points, spin-polarised, light settings): 91 s on 4 vCPUs (Intel Xeon).", "Together these used 4.9 vCPU-hours."]}}